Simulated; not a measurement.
{"formula": "C7H6ClNO4S", "space_group": "P-1", "property": "orbital make-up of the electronic states", "method": {"name": "r²SCAN+rVV10, with Löwdin's projections of the states", "program": "our DFT code", "known_error": "In our tests on 61 crystals, our DFT code and VASP agreed within 0.05 eV on a centre and 1 point on a share nine times in ten, but another choice of orbitals often changes a share by 10 to 60% of itself, and typically moves a centre by 0.1 eV, or by 0.3 for an early metal's d and 0.7 for a metal's p."}, "notes": ["Our DFT code projects the states on free atoms' orbitals, made orthogonal by Löwdin's method, and our own script averages over energy, so counts and shares are approximate.", "A shell's centre is the mean energy of the middle 80% of its filled states, over all its element's atoms, and its marks are the means around their 10% and 90% points. Its count includes its share of the bonds, so a formally empty shell has one too.", "What a shell has below the lowest energy that is counted, as in the 2s bands of N, O and F, is left out, so its count can be short.", "Energies are from the valence-band top, and states are counted down to −12 eV. A shell may have gaps between its marks, so its centre is a mean and needn't be a level. Weight in a distant band can pull a mark far out, and the centre too.", "The shares of the highest filled and the lowest empty state are means over any states that are degenerate with them. Those within 0.3 eV can differ, since a flatter band nearby can outweigh that state.", "The rest of the states lies in shells that aren't named, such as most elements' outer s, or in no orbital, as between the atoms.", "The remaining notes are on the crystal's structure and ground state.", "In a crystal of molecules, the gap in r²SCAN+rVV10 was typically 35 to 45% narrower than by G₀W₀ in our tests."], "values": {"filled_shells": {"C 2p": {"electrons_per_atom": 2.9, "centre_eV": -4.45, "lower_mark_eV": -9.2, "upper_mark_eV": -0.6}, "H 1s": {"electrons_per_atom": 0.7, "centre_eV": -5.14, "lower_mark_eV": -9.3, "upper_mark_eV": -3.0}, "O 2p": {"electrons_per_atom": 4.6, "centre_eV": -2.75, "lower_mark_eV": -7.3, "upper_mark_eV": -0.7}, "N 2p": {"electrons_per_atom": 2.0, "centre_eV": -7.4, "lower_mark_eV": -10.0, "upper_mark_eV": -6.0}, "S 3p": {"electrons_per_atom": 1.7, "centre_eV": -6.2, "lower_mark_eV": -9.7, "upper_mark_eV": -3.9}, "Cl 3p": {"electrons_per_atom": 5.0, "centre_eV": -2.45, "lower_mark_eV": -6.0, "upper_mark_eV": -0.3}}, "shares_within_0.3_eV_of_the_valence_band_top_percent": {"C 2p": 59, "Cl 3p": 27, "O 2p": 12, "the rest": 1}, "shares_within_0.3_eV_of_the_conduction_band_bottom_percent": {"O 2p": 41, "C 2p": 28, "N 2p": 25, "Cl 3p": 2, "the rest": 3}, "shares_of_the_highest_filled_state_percent": {"C 2p": 64, "Cl 3p": 28, "O 2p": 6, "the rest": 1}, "shares_of_the_lowest_empty_state_percent": {"O 2p": 41, "C 2p": 29, "N 2p": 24, "Cl 3p": 2, "the rest": 3}}, "structure": {"cell": {"a": 6.814, "b": 8.124, "c": 8.625, "alpha": 89.23, "beta": 80.8, "gamma": 65}, "sites": [["C", "2i", 0.0152, 0.1106, 0.1626], ["C", "2i", 0.0443, 0.4349, 0.2174], ["C", "2i", 0.1274, 0.5955, 0.6982], ["C", "2i", 0.1432, 0.7558, 0.729], ["C", "2i", 0.1852, 0.1423, 0.0783], ["C", "2i", 0.1998, 0.3058, 0.1015], ["C", "2i", 0.3293, 0.8521, 0.4465], ["H", "2i", -0.0048, 1.0168, 0.8562], ["H", "2i", 0.1876, 0.984, 0.4579], ["H", "2i", 0.2461, 0.4934, 0.6102], ["H", "2i", 0.3058, 0.0419, -0.01], ["H", "2i", 0.3031, 0.7488, 0.3851], ["H", "2i", 0.4751, 0.8667, 0.3877], ["O", "2i", 0.047, 0.3169, 0.6142], ["O", "2i", 0.1435, 0.6703, 0.1563], ["O", "2i", 0.3852, 0.9331, 0.7228], ["O", "2i", 0.4371, 0.3922, 0.3765], ["N", "2i", 0.0483, 0.6079, 0.2558], ["S", "2i", 0.3778, 0.7847, 0.6369], ["Cl", "2i", 0.4136, 0.3325, 0.9878]], "relaxed_in": "r²SCAN+rVV10", "starting_structure": "a measured one from the Crystallography Open Database"}, "ground_state": {"method": "r²SCAN+rVV10", "program": "our DFT code", "energy_above_hull_meV_per_atom": 441, "magnetic_order": "none"}, "notes_on_the_results": {"notes": ["The remaining notes are on the crystal's structure and ground state.", "Its volume ends 6% smaller than in the measured structure from which it began. The calculation leaves out thermal and zero-point expansion."]}, "run_times": {"this_property": ["Our DFT code, r²SCAN+rVV10 single point with density of states (40 atoms, 48 k-points, 504-point k-mesh for the density of states): 1.9 min on 16 vCPUs (AMD EPYC)."]}}